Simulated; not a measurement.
{"title": "HF splitting its H–F bond, from starts over Ga and AsH, on bare In₀.₅Ga₀.₅As(110) (after 1 HF)", "sort": "an anion's further protonation", "process": "chemical etching, by neutral molecules or atoms in a vacuum, with no ions, light or solvent", "equation": "*AsH + HF(g) → F (on 1 Ga) + *AsH–H", "notation": "A star marks an atom that is bound to the rest of the solid, a dot a dangling bond, and (g) one molecule or atom in the gas. A cation is written with every halogen that touches it, shared ones included, and without its other anions, so that isn't its valence.", "surface": "bare In₀.₅Ga₀.₅As(110). The surface had already been through *Ga + *As + HF(g) → *Ga–F + *As–H. Each earlier step gave the lowest such product that a search found, whatever its barrier.", "molecules": ["HF, hydrogen fluoride"], "series": [{"series": "A molecule parts over two of the surface's atoms (the etchant: HF; the proton's relay: none; the earlier steps: 1 × HF on one anion; the atoms to which its halves are drawn: a cation and AsH)", "what_changes": "the surface and its site", "here": "bare In₀.₅Ga₀.₅As(110); Ga and AsH"}, {"series": "A molecule parts over two of the surface's atoms (the etchant: HX; the proton's relay: none; the surface: bare In₀.₅Ga₀.₅As(110); the earlier steps: 1 × HX on one As; the atoms to which its halves are drawn: Ga and AsH)", "what_changes": "the halogen X", "here": "F"}], "method": {"slab": "The slab was cut from the bulk crystal, with 5 atomic layers and a bare, relaxed back. The lowest 2 are held. For this record DFT relaxed all but the 24 held atoms of the slab's 62 (Ga₁₅In₁₅As₃₀HF), in a periodic cell of 10.16 by 14.35 Å at 90° (1.46 nm²) that is 25 Å high. The cell's sides and the held atoms' places were set beforehand, with our DFT code, another plane-wave PAW code.", "dft": "Plane-wave PAW DFT in VASP 6.6.1, with a cutoff of 500 eV, a 2×2 mesh of k-points shifted from Γ by 0.5 and 0.5 of a step, Gaussian smearing of 0.01 eV and a dipole correction. Each gas is one molecule in a box, at the same cutoff. The PAW datasets are VASP's As_GW, As_d, F_GW_new, Ga_d, H_GW and In_d, whose projectors are applied in real space on slabs. Of an element's two, the one with the d shell as valence is for its atoms in the bonds that the search named, those that leave, those bound to N, O or F before the step, and a gas's. Structures were converged on r²SCAN+rVV10's own forces, to 0.045 eV/Å unless a doubt says otherwise, by our optimiser, in which a learned potential only chooses the next point. A few later relaxations took BFGS steps instead. Each energy is then a single point from a fresh start, with its total moment held at a whole number. Where a closed shell on a slab had orbitals that polarise easily, or a narrow gap, a start with opposed moments was tried too, and a triplet if that won, if the gap was narrow or, in r²SCAN+rVV10, if one atom had filled and empty levels close together. A molecule with a small gap was tried at other total moments. Other methods began from r²SCAN+rVV10's moments, and on a slab kept an open shell's total. The lowest state is given, and that search can miss a lower one. The values in HSE06-D3(BJ), rev-vdW-DF2 and RPBE are such single points on r²SCAN+rVV10's structures, and not those methods' own minima or saddles. RPBE has no dispersion term, so can put a state that dispersion binds, as it does a large adsorbed molecule, far too high. Short launches in RPBE start each run, seed its spins, and print the charges of r²SCAN+rVV10's orbitals, which they then hold still. Their energies and forces, of which VASP can warn, aren't used. HSE06's exact exchange is on VASP's coarser grid (PRECFOCK = Fast), which by an estimate puts about 1% of such cases off by 0.02 to 0.05 eV, or over 10% of a small value.", "search": "Paths were searched with the potential PET-MAD (PET-MAD-S 1.6, learned from r²SCAN without spin), with D3(BJ) added. From 2 choices of reacting atoms it relaxed 100 poses with the bonds half made, tried to climb from 6 of them to saddles, and drove the bonds from 10 other starts, and found 3 paths, repeats included. 4 of the lowest paths were then tried in DFT. The record gives one that runs downhill from the gas if there is one, and otherwise the lowest, preferring those without side reactions. Each saddle has a negative curvature in DFT, and was followed down on both sides. A lower path, or another reaction altogether, may exist. Any barrier between the gas and the path's start wasn't searched for in DFT. Beside those counts, a second search from 24 new starts, with another learned potential, offered DFT two further paths. The path that is given came from it.", "zero_point_terms": "They are harmonic, from the vibrations of 10 atoms at and around the reacting bonds, with all the others held. DFT's are from central differences of 0.03 Å, which soften the turning of an X–H, so that a free H₂'s or HF's reads up to about 200i cm⁻¹. "}, "known_errors": ["This sort of step hasn't been checked against measurements. Where 17 saddles from the same search were set against experiments, mostly for small molecules on silicon and metals, r²SCAN+rVV10's energy from the gas was off by 0.38 eV on average (70% of their mean size), and too low in 16. These checks, and any counts of repeated searches, are from calculations in our DFT code, another code. The quickest 26 of 28 steps that were searched afresh in both codes had the same sort of outcome, though in one a search found only a part of the path. Their r²SCAN+rVV10 barriers and other energies differed by a mean 0.018 eV (under 2%), and by at most 0.05 eV but for two reaction energies (0.13 and 0.28 eV), whose searches probably found different products. The other 2 weren't compared.", "In a random 44 steps with a whole barrier, a harder search from another seed moved that by a mean 0.04 eV (3%), and lowered no highest saddle by over 0.05 eV, but in two it found only a barrier 0.3 or 0.5 eV (5 or 48%) higher. Of eight with a partial or stray path, it lowered one by 1.05 eV (75% of those barriers' mean). Of 11 with no barrier, it gave a saddle in one. ", "Energies are electronic ones, extrapolated to no smearing, with no zero-point, thermal or entropy terms and no spin–orbit coupling. They hold for this slab and coverage, and the slab's size wasn't varied for this case.", "A surface that earlier steps prepared may not be in its lowest form. "], "doubts": ["The alloy is modelled as ordered, with alternate cube planes of In and Ga, so that the two alternate along the face's chains.", "Some of these results are doubtful; see the notes after them."], "reacting_bonds": {"mechanism_searched": "The molecule's F is drawn towards Ga, but may end elsewhere. Its H goes to AsH.", "site_and_mechanism": "over two bonded atoms", "bonds_to_form": ["As49–H64"], "bonds_to_break": ["F63–H64"], "pairs_that_the_search_drew_together": ["Ga55–F63"], "bonds_free_to_break_or_stay": ["Ga55–As49"]}, "outcome": "Two saddles were found on the path.", "values": [{"quantity": "barrier", "definition": "The energy of saddle 1 less that of the path's start. It's the path's largest rise from a minimum to a later saddle.", "eV": {"r²SCAN+rVV10": 1.46, "HSE06-D3(BJ)": 1.45, "rev-vdW-DF2": 1.33, "RPBE": 1.26}, "agreement": "The slab's 3 methods with dispersion span 0.13 eV, or 9% of r²SCAN+rVV10's value.", "zero_point_term_to_add_eV": {"r²SCAN+rVV10": -0.03}}, {"quantity": "saddle's energy from the gas", "definition": "The energy of saddle 1 less that of the reactants apart. It's negative where the saddle lies below the gas's level.", "eV": {"r²SCAN+rVV10": 0.35, "HSE06-D3(BJ)": 0.46, "rev-vdW-DF2": 0.37, "RPBE": 0.67}, "agreement": "The slab's 3 methods with dispersion agree on the sign, and span 0.11 eV, or 31% of r²SCAN+rVV10's value. RPBE, without dispersion, has the same sign as r²SCAN+rVV10.", "zero_point_term_to_add_eV": {"r²SCAN+rVV10": 0.02}}, {"quantity": "reverse barrier", "definition": "The energy of saddle 1 less that of the path's end. It's the largest such rise on the way back from the path's end. Each method takes its own largest such value, among the sound states that it calculated, so in RPBE it's from the path's end to saddle 2.", "eV": {"r²SCAN+rVV10": 0.41, "HSE06-D3(BJ)": 0.3, "rev-vdW-DF2": 0.33, "RPBE": 0.22}, "agreement": "The slab's 3 methods with dispersion span 0.11 eV, or 27% of r²SCAN+rVV10's value.", "zero_point_term_to_add_eV": {"r²SCAN+rVV10": 0.02}}, {"quantity": "adsorption energy", "definition": "The energy of the path's start less that of the reactants apart. It's negative where the gas binds, before it reacts. Only places near the reacting sites were searched.", "eV": {"r²SCAN+rVV10": -1.11, "HSE06-D3(BJ)": -0.98, "rev-vdW-DF2": -0.96, "RPBE": -0.59}, "agreement": "The slab's 3 methods with dispersion agree on the sign, and span 0.15 eV, or 14% of r²SCAN+rVV10's value. RPBE, without dispersion, has the same sign as r²SCAN+rVV10.", "zero_point_term_to_add_eV": {"r²SCAN+rVV10": 0.05}}, {"quantity": "reaction energy", "definition": "The energy of the path's end less that of the reactants apart. It's negative where the step releases energy. The product is the minimum in which this path ends, and may not be the lowest.", "eV": {"r²SCAN+rVV10": -0.07, "HSE06-D3(BJ)": 0.16, "rev-vdW-DF2": 0.05, "RPBE": 0.46}, "agreement": "The slab's 3 methods with dispersion disagree on the sign, and span 0.23 eV. RPBE, without dispersion, has the opposite sign to r²SCAN+rVV10.", "zero_point_term_to_add_eV": {"r²SCAN+rVV10": 0.0}}, {"quantity": "reaction energy to the lowest product found", "definition": "The energy of the same bond's splitting, to the lowest product found, which another step's search on this surface had reached, and DFT relaxed again here. No path to that product was calculated. This case's series take this value. Its route or site: over two bonded atoms. In it Ga44 is bonded to F63, F61, As35, As47 and As38; As49 is bonded to H64, H62, Ga55 and In52; F63 is bonded to Ga44 and In52; H64 is bonded to As49. The lowest product also has Ga44–F61 formed, and Ga44–As49 parted, which its energy includes.", "eV": {"r²SCAN+rVV10": -0.91, "HSE06-D3(BJ)": -0.5, "rev-vdW-DF2": -0.66, "RPBE": -0.16}, "agreement": "The slab's 3 methods with dispersion agree on the sign, and span 0.41 eV, or 45% of r²SCAN+rVV10's value. RPBE, without dispersion, has the same sign as r²SCAN+rVV10."}], "rate_constants": {"about": "log₁₀ of rates in s⁻¹ over one saddle at one site, by harmonic transition-state theory. Each takes its method's energies, and r²SCAN+rVV10's quantum vibrations of the atoms that the zero-point terms cover, with those under 50 cm⁻¹ raised to that. The spread is that of the methods with dispersion. It isn't the whole error, since tunnelling, other paths, anharmonic motion and the other atoms' entropy are left out. None is given where a barrier is too low for the theory, or from a molecule that the method binds by under 3kT. They haven't been checked against measurements, and aren't rates of growth or etching.", "tables": [{"of": "From the gas over saddle 1. It's for a free site and an ideal gas at 1 Torr, and holds while adsorbed molecules mostly desorb again. None is given where they would mostly fill the site.", "rates": [{"celsius": 250, "log10_per_second": {"r²SCAN+rVV10": 0.4, "HSE06-D3(BJ)": -0.8, "rev-vdW-DF2": 0.1, "RPBE": -2.7}, "spread_in_decades": 1.2}, {"celsius": 600, "log10_per_second": {"r²SCAN+rVV10": 2.0, "HSE06-D3(BJ)": 1.3, "rev-vdW-DF2": 1.8, "RPBE": 0.1}, "spread_in_decades": 0.7}]}, {"of": "From the path's start over saddle 1. The molecule can desorb instead, so this doesn't rank gases by how readily they react.", "rates": [{"celsius": 25, "log10_per_second": {"r²SCAN+rVV10": -10.4, "HSE06-D3(BJ)": -10.2, "rev-vdW-DF2": -8.2, "RPBE": -6.9}, "spread_in_decades": 2.2}, {"celsius": 250, "log10_per_second": {"r²SCAN+rVV10": 0.5, "HSE06-D3(BJ)": 0.6, "rev-vdW-DF2": 1.7, "RPBE": 2.4}, "spread_in_decades": 1.2}, {"celsius": 600, "log10_per_second": {"r²SCAN+rVV10": 6.3, "HSE06-D3(BJ)": 6.4, "rev-vdW-DF2": 7.0, "RPBE": 7.5}, "spread_in_decades": 0.7}]}, {"of": "Backwards from the path's end over saddle 1.", "rates": [{"celsius": 25, "log10_per_second": {"r²SCAN+rVV10": 5.6, "HSE06-D3(BJ)": 7.5, "rev-vdW-DF2": 7.1, "RPBE": 9.1}, "spread_in_decades": 1.9}, {"celsius": 250, "log10_per_second": {"r²SCAN+rVV10": 9.0, "HSE06-D3(BJ)": 10.1, "rev-vdW-DF2": 9.9, "RPBE": 11.0}, "spread_in_decades": 1.1}, {"celsius": 600, "log10_per_second": {"r²SCAN+rVV10": 10.9, "HSE06-D3(BJ)": 11.6, "rev-vdW-DF2": 11.4, "RPBE": 12.1}, "spread_in_decades": 0.7}]}]}, "states": {"about": "All of these are r²SCAN+rVV10's, unless a key names another method. An atom's number is its place in the cell, and a bonded neighbour is any atom within about 1.3 times the sum of the covalent radii, which at a saddle can be a mere contact. Energies count from the surface before the step, with any arriving gas far away. An imaginary wavenumber is from DFT's curvature along a direction that the optimiser's model gave, so its size is roughly a lower limit. Stiff vibrations are the harmonic ones above 1300 cm⁻¹, of the atoms around the reacting bonds alone. A slab's gap and edges are those of the whole thin slab at its k-points, surface states and underside included, so they aren't the material's own. Those points omit Γ, so they can overstate even the slab's gap, and serve only to compare states. Where a molecule has no bound empty level, its LUMO is a state of its box. The dipole is the whole cell's, and is positive where its positive end is on top. Bader's charges are from VASP's smooth valence density, in basins that critic2 found, and in tests lay up to 0.23 e from those of our DFT code (about 6% of Si's, and 10% of H's). ", "in_order": [{"state": "the surface before the step", "is": "a minimum", "lengths_Å": {"Ga55–As49": 2.56}, "stiff_vibrations_per_cm": [2182], "bonded_neighbours_Å": {"As49": "H62 1.51, Ga44 2.47, Ga55 2.56, In52 2.63", "Ga55": "F61 1.79, As58 2.44, As46 2.46, As49 2.56"}, "bader_charges_e": {"As49": -0.29, "Ga55": 1.08}, "gap_eV": {"r²SCAN+rVV10": 1.65, "HSE06-D3(BJ)": 2.01}, "band_edges_from_the_vacuum_eV": {"r²SCAN+rVV10": {"highest_filled": -5.59, "lowest_empty": -3.93}, "HSE06-D3(BJ)": {"highest_filled": -5.75, "lowest_empty": -3.74}}, "dipole_e_Å": -0.16}, {"state": "the arriving gas", "is": "a molecule of HF", "lengths_Å": {"F63–H64": 0.92}, "stiff_vibrations_per_cm": [4055], "bonded_neighbours_Å": {"F63": "H64 0.92", "H64": "F63 0.92"}, "bader_charges_e": {"F63": -0.77, "H64": 0.77}, "homo_lumo_gap_eV": {"r²SCAN+rVV10": 9.72, "HSE06-D3(BJ)": 10.73}}, {"state": "the path's start", "is": "a minimum", "energy_eV": -1.11, "lengths_Å": {"As49–H64": 3.06, "F63–H64": 1.03, "Ga55–F63": 3.66, "Ga55–As49": 2.49}, "stiff_vibrations_per_cm": [2091, 2183], "bonded_neighbours_Å": {"As49": "H62 1.51, Ga44 2.42, Ga55 2.49, In52 2.64", "Ga55": "F61 1.91, As58 2.44, As46 2.45, As49 2.49", "F63": "H64 1.03, In52 2.30", "H64": "F63 1.03"}, "bader_charges_e": {"As49": -0.32, "Ga55": 0.99, "F63": -0.8, "H64": 0.76, "sum over the atoms from the gas": -0.04}, "gap_eV": {"r²SCAN+rVV10": 1.67, "HSE06-D3(BJ)": 2.04}, "dipole_e_Å": -0.09, "other_bonds_since_the_reactants": "In52–F63 formed"}, {"state": "saddle 1", "is": "a saddle", "energy_eV": 0.35, "lengths_Å": {"As49–H64": 2.52, "F63–H64": 0.93, "Ga55–F63": 2.54, "Ga55–As49": 2.87}, "angles_deg": {"F63–H64–As49": 124, "Ga55–As49–H64": 64}, "stiff_vibrations_per_cm": [2130, 3813], "bonded_neighbours_Å": {"As49": "H62 1.52, Ga44 2.50, Ga55 2.87, In52 2.64", "Ga55": "F61 1.82, As58 2.41, As46 2.46, As49 2.87", "F63": "H64 0.93", "H64": "F63 0.93"}, "bader_charges_e": {"As49": -0.33, "Ga55": 1.11, "F63": -0.8, "H64": 0.76, "sum over the atoms from the gas": -0.04}, "gap_eV": {"r²SCAN+rVV10": 1.65, "HSE06-D3(BJ)": 2.0}, "dipole_e_Å": -0.05}, {"state": "intermediate 1", "is": "a minimum", "energy_eV": 0.06, "lengths_Å": {"As49–H64": 1.98, "F63–H64": 1.02, "Ga55–F63": 2.05, "Ga55–As49": 3.71}}, {"state": "saddle 2", "is": "a saddle", "energy_eV": 0.11, "lengths_Å": {"As49–H64": 1.7, "F63–H64": 1.24, "Ga55–F63": 1.92, "Ga55–As49": 3.77}, "angles_deg": {"F63–H64–As49": 171, "Ga55–As49–H64": 31}, "imaginary_wavenumber_per_cm": 404, "stiff_vibrations_per_cm": [2198], "bonded_neighbours_Å": {"As49": "H62 1.51, H64 1.70, Ga44 2.48, In52 2.61", "Ga55": "F61 1.82, F63 1.92, As58 2.39, As46 2.47", "F63": "H64 1.24, Ga55 1.92", "H64": "F63 1.24, As49 1.70"}, "bader_charges_e": {"As49": -0.21, "Ga55": 1.26, "F63": -0.72, "H64": 0.35, "sum over the atoms from the gas": -0.37}, "gap_eV": {"r²SCAN+rVV10": 1.66, "HSE06-D3(BJ)": 2.02}, "dipole_e_Å": -0.14}, {"state": "the path's end", "is": "a minimum", "energy_eV": -0.07, "lengths_Å": {"As49–H64": 1.5, "F63–H64": 2.22, "Ga55–F63": 1.79, "Ga55–As49": 3.98}, "stiff_vibrations_per_cm": [2206, 2234], "bonded_neighbours_Å": {"As49": "H64 1.50, H62 1.51, Ga44 2.50, In52 2.66", "Ga55": "F63 1.79, F61 1.90, As58 2.41, As46 2.50", "F63": "Ga55 1.79", "H64": "As49 1.50"}, "bader_charges_e": {"As49": 0.15, "Ga55": 1.31, "F63": -0.74, "H64": -0.13, "sum over the atoms from the gas": -0.88}, "gap_eV": {"r²SCAN+rVV10": 1.63, "HSE06-D3(BJ)": 2.01}, "dipole_e_Å": -0.21, "other_bonds_since_the_reactants": "In53–F61 formed"}]}, "structures": {"about": "Positions in Å of the reacting groups and the atoms that hold them, with the vacuum along +z. The minima and saddles are r²SCAN+rVV10's. The slab is periodic in its plane, so two bonded atoms may be printed a cell apart.", "the path's start": "Ga44 10.34 3.58 12.39; As46 6.04 1.00 12.63; As49 9.40 2.43 14.31; In52 10.42 0.01 14.47; Ga55 6.91 2.39 14.45; As58 6.13 4.62 15.05; F61 6.97 1.18 15.92; H62 9.85 3.23 15.51; F63 8.80 -0.29 16.07; H64 7.98 0.33 16.02", "saddle 1": "Ga44 10.29 3.48 12.51; As46 6.08 1.04 12.62; As49 9.22 2.33 14.45; In52 10.55 0.06 14.24; Ga55 6.36 2.53 14.56; As58 6.17 4.89 15.02; F61 4.90 1.93 15.45; H62 9.99 3.05 15.55; F63 7.20 1.43 16.69; H64 8.11 1.34 16.49", "saddle 2": "Ga44 10.34 3.52 12.49; As46 6.07 1.07 12.70; As49 9.75 2.34 14.59; In52 10.67 -0.08 14.24; Ga55 5.99 2.59 14.65; As58 6.16 4.95 14.99; F61 4.35 2.29 15.37; H62 10.73 2.92 15.58; F63 7.18 1.79 15.91; H64 8.28 2.11 15.42", "the path's end": "Ga44 10.37 3.59 12.41; As46 6.06 1.08 12.73; As49 9.93 2.35 14.53; In52 10.69 -0.19 14.28; Ga55 5.96 2.55 14.76; As58 6.26 4.93 15.01; F61 4.11 2.63 15.19; H62 10.79 3.00 15.57; F63 6.75 1.55 16.01; H64 8.59 2.49 15.19"}, "notes_on_the_results": {"doubts": ["DFT also followed a path whose top lies 0.24 eV lower. It was passed over for a side reaction or for its product, so there may be an easier way."]}, "run_times": ["search for the lowest product with the learned potential PET-MAD and D3(BJ), 2 runs (62 to 64 atoms): 135 to 180 s each on 16 vCPUs (AMD EPYC).", "r²SCAN+rVV10 relaxation in VASP, with the learned potential PET-MAD choosing the steps, 9 runs (60 to 64 atoms): 665 to 1,851 s each on 32 vCPUs (AMD EPYC, Intel Xeon).", "r²SCAN+rVV10 single point in VASP, after a rough start in RPBE, 15 runs (60 to 64 atoms): 564 to 1,972 s each on 32 vCPUs (AMD EPYC, Intel Xeon).", "r²SCAN+rVV10 relaxation of a molecule in VASP, with the learned potential PET-MAD choosing the steps (2 atoms): 112 s on 8 vCPUs (AMD EPYC).", "r²SCAN+rVV10 single point of a molecule in VASP, after a rough start in RPBE (2 atoms): 94 s on 8 vCPUs (AMD EPYC).", "relaxations with the learned potential PET-MAD and D3(BJ) (62 atoms): 56 s on 8 vCPUs (AMD EPYC).", "search for the step's paths with the learned potential PET-MAD and D3(BJ) (64 atoms): 1,723 s on 16 vCPUs (AMD EPYC).", "starts for a second search with the learned potential PET-MAD and D3(BJ) (64 atoms): 160 s on 8 vCPUs (AMD EPYC).", "searches for saddles and their ends with a learned potential, and not DFT (64 atoms): 79 s on one shared H100.", "single points on a second search's paths with the learned potential PET-MAD and D3(BJ) (64 atoms): 62 s on 4 vCPUs (AMD EPYC).", "r²SCAN+rVV10 search for saddles and their ends in VASP, with the learned potential PET-MAD choosing the steps (64 atoms): 20,878 s on 32 vCPUs (Intel Xeon).", "r²SCAN+rVV10 relaxation in VASP, by BFGS steps (64 atoms): 2,106 s on 32 vCPUs (Intel Xeon).", "rev-vdW-DF2 single point in VASP, after a rough start in RPBE, 6 runs (62 to 64 atoms): 907 to 1,566 s each on 32 vCPUs (AMD EPYC, Intel Xeon).", "RPBE single point in VASP, after a rough start in RPBE, 6 runs (62 to 64 atoms): 552 to 850 s each on 32 vCPUs (AMD EPYC).", "HSE06-D3(BJ) single point in VASP, after a rough start in RPBE, 6 runs (62 to 64 atoms): 3,011 to 7,388 s each on 32 vCPUs (AMD EPYC).", "rev-vdW-DF2 single point of a molecule in VASP, after a rough start in RPBE (2 atoms): 34 s on 8 vCPUs (AMD EPYC).", "RPBE single point of a molecule in VASP, after a rough start in RPBE (2 atoms): 20 s on 8 vCPUs (AMD EPYC).", "HSE06-D3(BJ) single point of a molecule in VASP, after a rough start in RPBE (2 atoms): 30 s on 8 vCPUs (AMD EPYC).", "r²SCAN+rVV10 force constants by finite differences in VASP, 5 runs (62 to 64 atoms): 9,279 to 25,566 s each on 32 vCPUs (AMD EPYC, Intel Xeon).", "r²SCAN+rVV10 force constants by finite differences in VASP (2 atoms): 263 s on 8 vCPUs (AMD EPYC)."]}